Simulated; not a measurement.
{"material": "amorphous Si₀.₆Sc₀.₄O₁.₈ on Si", "family": "amorphous insulators on silicon, germanium and other cubic channels", "design": {"channel": "Si", "host": "Si", "guest": "Sc", "share": 0.4, "nitrogen": 0}, "what": "one periodic stack of amorphous Si₀.₆Sc₀.₄O₁.₈ and Si(001), with two interfaces", "formula": "Sc18O97Si115", "method": "A stack is periodic, with two abrupt interfaces on Si(001), and has no native oxide, interlayer, hydrogen or fixed charge. The insulator has just enough extra anions to take the electrons of the faces' cut bonds. The insulator was melted and quenched between the faces by the learned potential PET-MAD, with every mass set to 25 u, under restraints that keep the channel whole, its back bonds free of anions, the anions apart and the film unpolarised. Then r²SCAN relaxed it for up to about eight steps at one k-point, with the channel's inner planes held, and lined up the two sides by the potentials at their atoms. The insulator's edges are medians over 6 cells of the glass alone, which PET-MAD quenched and r²SCAN relaxed. They are from PBE0 with 1/ε∞ of exact exchange, in one snapshot of PET-MAD's zero-point and 300 K vibrations. The channel's edges are HSE06's at r²SCAN's lattice, with the valence edge raised as spin–orbit coupling raises r²SCAN's. The code is our DFT code, but for the channel's lattice and spin–orbit shift and the glass's ε∞, which are VASP's.", "check_against_measurements": {"summary": "This method failed its check, against internal photoemission from one group on 12 channels and photoemission from seven groups on silicon. Between channels, a change in the insulator's conduction edge over the channel's valence edge was 0.68 eV off (root mean square), where 0.5 was allowed and predicting no change gives 0.70. A change of insulator was 0.69 eV off for electrons, against 0.64, and 0.87 for holes, against 0.92. Without silica, both were about twice as far off as predicting no change. Against internal photoemission, the conduction edges of insulators other than silica lay 0.5 eV too low on silicon, on average, and 0.5 eV too high on germanium. Barriers for holes were 0.7 eV too high on average, and Al₂O₃'s and HfO₂'s on silicon 0.9 to 2.3 eV too high. Nine of the alloy channels weren't compared, SiGe among them. The channel's gap, which the barrier for electrons subtracts, is unchecked, as are the density, the permittivity and the bonds.", "properties": {}}, "caveats": ["The potential feels no long-range field, and it sets where the ions near the interface end up, and so the interface's dipole. Melting eight pairs again in r²SCAN moved their mean barriers by up to 0.7 eV, and the standard errors leave that out.", "A stack has a gap if r²SCAN gives it over 0.3 eV at its one k-point. The others are averaged in, and the mean is unsound if they are the majority.", "By our own rule, a cell is partly crystallised if its cations' strongest Bragg peak is over half a perfect crystal's. Glassy ones have 0.15 to 0.4 of it, and some lie between.", "The hybrid's gaps of these glasses can miss those of real films by about 2 eV either way. Silica's is 9.9 eV against a measured 8.9 (Afanas'ev and Stesmans, 2000)."], "against_photoemission": "This very pair wasn't compared. In the check's Si₀.₆Hf₀.₄O₂ on Si, the insulator's conduction edge over the channel's valence edge is 0.28 eV above one group's measured value, and the barrier for holes is 1.22 eV above one group's measured value. In the check's SiO₂ on Si, the insulator's conduction edge over the channel's valence edge is 0.11 eV below the median of 3 series of measurements (whose values span 0.2 eV), and the barrier for holes is 1.13 eV above the median of 5 series of measurements (whose values span 0.5 eV). This design may miss by another amount.", "this_stack": {"electron_barrier_ev": 1.759, "hole_barrier_ev": 4.977, "r2scan_gap_at_one_k_point_ev": 0.175}, "mean_of_all_stacks": {"electron_barrier_ev": 2.176, "hole_barrier_ev": 4.56, "percent_with_a_gap": 80.0}, "partly_crystallised": false, "strongest_bragg_peak_of_the_cations": 0.193, "mean_atom_of_the_channel_faces": {"bonds_to_insulator_anions": 2.0, "bonds_to_insulator_cations": 0.0, "bonds_along_the_face": 0.0, "share_with_under_four_bonds": 0.062}, "largest_force_left_ev_angstrom": 0.021, "quench_ps": 13.8, "structure_from_learned_potential": {"lattice_angstrom": [[10.88, 0.0, 0.0], [0.0, 10.88, 0.0], [0.0, 0.0, 31.522]], "sites_fractional": [["Si", 0.9789, 0.9373, 0.437], ["Si", 0.2577, 0.2379, 0.4285], ["Si", 0.9872, 0.5303, 0.4326], ["Si", 0.2169, 0.7138, 0.4282], ["Si", 0.5252, 0.0075, 0.4327], ["Si", 0.7267, 0.222, 0.4353], ["Si", 0.5362, 0.5251, 0.4345], ["Si", 0.7324, 0.7571, 0.4402], ["Si", 0.1124, 0.3717, 0.3956], ["Si", 0.3788, 0.111, 0.3881], ["Si", 0.1192, 0.8617, 0.3859], ["Si", 0.3788, 0.6169, 0.3917], ["Si", 0.6271, 0.37, 0.3907], ["Si", 0.8789, 0.11, 0.3965], ["Si", 0.6267, 0.8694, 0.3875], ["Si", 0.8583, 0.633, 0.386], ["Si", 0.9971, 0.2413, 0.3494], ["Si", 0.2454, 0.9943, 0.3453], ["Si", 0.9922, 0.7438, 0.343], ["Si", 0.2475, 0.493, 0.3483], ["Si", 0.4989, 0.2496, 0.3461], ["Si", 0.7529, 0.9988, 0.3468], ["Si", 0.4955, 0.7473, 0.3461], ["Si", 0.7468, 0.4954, 0.3452], ["Si", 0.125, 0.125, 0.302], ["Si", 0.375, 0.375, 0.302], ["Si", 0.125, 0.625, 0.302], ["Si", 0.375, 0.875, 0.302], ["Si", 0.625, 0.125, 0.302], ["Si", 0.875, 0.375, 0.302], ["Si", 0.625, 0.625, 0.302], ["Si", 0.875, 0.875, 0.302], ["Si", 0.0, 0.0, 0.2589], ["Si", 0.25, 0.25, 0.2589], ["Si", 0.0, 0.5, 0.2589], ["Si", 0.25, 0.75, 0.2589], ["Si", 0.5, 0.0, 0.2589], ["Si", 0.75, 0.25, 0.2589], ["Si", 0.5, 0.5, 0.2589], ["Si", 0.75, 0.75, 0.2589], ["Si", 0.125, 0.375, 0.2157], ["Si", 0.375, 0.125, 0.2157], ["Si", 0.125, 0.875, 0.2157], ["Si", 0.375, 0.625, 0.2157], ["Si", 0.625, 0.375, 0.2157], ["Si", 0.875, 0.125, 0.2157], ["Si", 0.625, 0.875, 0.2157], ["Si", 0.875, 0.625, 0.2157], ["Si", 0.0, 0.25, 0.1726], ["Si", 0.25, 0.0, 0.1726], ["Si", 0.0, 0.75, 0.1726], ["Si", 0.25, 0.5, 0.1726], ["Si", 0.5, 0.25, 0.1726], ["Si", 0.75, 0.0, 0.1726], ["Si", 0.5, 0.75, 0.1726], ["Si", 0.75, 0.5, 0.1726], ["Si", 0.125, 0.125, 0.1294], ["Si", 0.375, 0.375, 0.1294], ["Si", 0.125, 0.625, 0.1294], ["Si", 0.375, 0.875, 0.1294], ["Si", 0.625, 0.125, 0.1294], ["Si", 0.875, 0.375, 0.1294], ["Si", 0.625, 0.625, 0.1294], ["Si", 0.875, 0.875, 0.1294], ["Si", 0.003, 0.9984, 0.0855], ["Si", 0.253, 0.2513, 0.085], ["Si", 0.0011, 0.4979, 0.0842], ["Si", 0.2539, 0.7509, 0.0864], ["Si", 0.499, 0.9976, 0.0851], ["Si", 0.7581, 0.2464, 0.0856], ["Si", 0.5036, 0.4945, 0.0867], ["Si", 0.7517, 0.7503, 0.0856], ["Si", 0.1321, 0.3747, 0.0395], ["Si", 0.3802, 0.1282, 0.0414], ["Si", 0.135, 0.8798, 0.0429], ["Si", 0.3839, 0.6255, 0.045], ["Si", 0.6339, 0.3737, 0.0439], ["Si", 0.8864, 0.1252, 0.0401], ["Si", 0.6237, 0.8703, 0.0414], ["Si", 0.8805, 0.6313, 0.0416], ["Si", 0.0363, 0.226, 0.9946], ["Si", 0.2436, 0.0184, 0.9975], ["Si", 0.031, 0.7385, 0.9998], ["Si", 0.2412, 0.5303, 0.0015], ["Si", 0.535, 0.2277, 0.0006], ["Si", 0.7355, 0.0144, 0.002], ["Si", 0.5239, 0.7177, 0.9978], ["Si", 0.7384, 0.5175, 0.0014], ["Si", 0.7668, 0.6681, 0.8689], ["O", 0.6419, 0.6148, 0.8879], ["O", 0.2762, 0.5128, 0.8694], ["O", 0.1759, 0.6724, 0.7078], ["O", 0.1829, 0.1806, 0.6821], ["Si", 0.1294, 0.4939, 0.6289], ["O", 0.0748, 0.018, 0.8795], ["O", 0.0071, 0.5329, 0.659], ["Sc", 0.0689, 0.07, 0.6542], ["O", 0.9952, 0.7979, 0.9551], ["Sc", 0.3352, 0.3115, 0.8482], ["O", 0.4768, 0.2691, 0.7921], ["Si", 0.52, 0.2688, 0.9033], ["O", 0.3977, 0.8175, 0.7339], ["O", 0.0503, 0.7306, 0.5275], ["O", 0.8759, 0.9806, 0.783], ["O", 0.153, 0.736, 0.8807], ["O", 0.3118, 0.1211, 0.7511], ["O", 0.7852, 0.8444, 0.5959], ["O", 0.7679, 0.2775, 0.48], ["Sc", 0.8284, 0.4047, 0.5171], ["Si", 0.2174, 0.4563, 0.9129], ["Sc", 0.0746, 0.5726, 0.8473], ["Si", 0.7763, 0.1753, 0.868], ["O", 0.1765, 0.9602, 0.704], ["O", 0.6439, 0.6248, 0.4428], ["O", 0.1362, 0.117, 0.9828], ["O", 0.6105, 0.95, 0.5505], ["O", 0.2132, 0.265, 0.5513], ["O", 0.5341, 0.4527, 0.6529], ["O", 0.4829, 0.403, 0.8836], ["O", 0.7794, 0.9516, 0.9575], ["O", 0.8534, 0.7064, 0.6598], ["O", 0.4296, 0.1783, 0.8785], ["O", 0.6184, 0.237, 0.6559], ["Si", 0.6866, 0.9569, 0.5934], ["O", 0.3106, 0.9621, 0.9565], ["O", 0.7546, 0.1744, 0.8154], ["Si", 0.1756, 0.02, 0.8404], ["O", 0.2256, 0.8682, 0.5482], ["Si", 0.1419, 0.8353, 0.5067], ["O", 0.2453, 0.4884, 0.6596], ["O", 0.764, 0.0855, 0.5938], ["O", 0.3969, 0.0356, 0.679], ["O", 0.5735, 0.6384, 0.767], ["O", 0.0008, 0.361, 0.5285], ["Sc", 0.0783, 0.2178, 0.8883], ["O", 0.464, 0.7391, 0.9508], ["O", 0.3006, 0.2193, 0.4772], ["O", 0.3934, 0.8925, 0.6012], ["O", 0.1169, 0.9588, 0.7968], ["Si", 0.367, 0.2591, 0.7569], ["O", 0.4783, 0.756, 0.533], ["O", 0.6629, 0.2363, 0.8924], ["O", 0.7442, 0.1431, 0.7365], ["O", 0.0612, 0.9406, 0.4827], ["O", 0.8007, 0.0335, 0.881], ["Si", 0.8445, 0.1234, 0.7746], ["O", 0.5754, 0.726, 0.6913], ["O", 0.869, 0.8395, 0.4443], ["O", 0.968, 0.8011, 0.8343], ["O", 0.7638, 0.4966, 0.6408], ["Sc", 0.3623, 0.7044, 0.5762], ["O", 0.2426, 0.7779, 0.4746], ["O", 0.9013, 0.5104, 0.473], ["O", 0.4492, 0.3015, 0.5374], ["O", 0.1508, 0.6074, 0.5935], ["O", 0.8053, 0.3164, 0.5819], ["Si", 0.289, 0.9769, 0.5791], ["Sc", 0.7413, 0.0952, 0.6733], ["Sc", 0.2099, 0.823, 0.7466], ["O", 0.4807, 0.4734, 0.4793], ["O", 0.3971, 0.5797, 0.7182], ["Sc", 0.4183, 0.8895, 0.9134], ["O", 0.074, 0.3795, 0.8463], ["O", 0.1346, 0.6313, 0.9928], ["O", 0.6354, 0.1203, 0.9896], ["Sc", 0.9945, 0.6241, 0.731], ["Si", 0.5631, 0.8588, 0.512], ["O", 0.6178, 0.1205, 0.4443], ["Si", 0.2732, 0.0777, 0.7027], ["Si", 0.9831, 0.8814, 0.7929], ["O", 0.8914, 0.1891, 0.6514], ["O", 0.6307, 0.4515, 0.5472], ["O", 0.6348, 0.3934, 0.7216], ["O", 0.1858, 0.0267, 0.61], ["O", 0.1118, 0.6125, 0.441], ["O", 0.9149, 0.5992, 0.584], ["O", 0.8968, 0.9543, 0.6632], ["O", 0.4985, 0.2807, 0.9542], ["Si", 0.2946, 0.6143, 0.6822], ["Sc", 0.0806, 0.342, 0.7866], ["O", 0.2348, 0.7249, 0.8029], ["O", 0.2303, 0.3084, 0.9079], ["Si", 0.8827, 0.5784, 0.6339], ["Sc", 0.4578, 0.878, 0.6615], ["Si", 0.8654, 0.193, 0.6005], ["O", 0.4198, 0.294, 0.7096], ["O", 0.9989, 0.2766, 0.948], ["Sc", 0.6652, 0.5645, 0.691], ["O", 0.7077, 0.4573, 0.8021], ["O", 0.9992, 0.167, 0.5793], ["Sc", 0.4706, 0.587, 0.9016], ["Sc", 0.9099, 0.4246, 0.9144], ["O", 0.6273, 0.6118, 0.9872], ["O", 0.016, 0.8032, 0.6093], ["O", 0.7965, 0.5987, 0.7391], ["Si", 0.0343, 0.6906, 0.5758], ["O", 0.0378, 0.5238, 0.7792], ["O", 0.0102, 0.795, 0.752], ["O", 0.9601, 0.2117, 0.7709], ["O", 0.351, 0.0763, 0.5464], ["Si", 0.73, 0.9297, 0.9096], ["O", 0.752, 0.6935, 0.818], ["O", 0.8931, 0.2598, 0.8773], ["O", 0.0781, 0.5059, 0.9159], ["O", 0.3985, 0.736, 0.8713], ["O", 0.3526, 0.7042, 0.6462], ["O", 0.7972, 0.8013, 0.8939], ["Si", 0.5426, 0.336, 0.6853], ["Si", 0.8863, 0.8359, 0.6336], ["O", 0.5863, 0.9375, 0.9043], ["Si", 0.4832, 0.6975, 0.7317], ["O", 0.6241, 0.9619, 0.6408], ["Sc", 0.6508, 0.3051, 0.7784], ["Si", 0.0748, 0.2918, 0.5637], ["O", 0.3023, 0.5026, 0.9534], ["Si", 0.4875, 0.4488, 0.5302], ["O", 0.2009, 0.1649, 0.8367], ["O", 0.4856, 0.9428, 0.4773], ["Si", 0.2681, 0.7702, 0.8494], ["Si", 0.3323, 0.2136, 0.5282], ["Sc", 0.0051, 0.8436, 0.8958], ["O", 0.0878, 0.3696, 0.6078], ["O", 0.799, 0.4582, 0.9598], ["O", 0.8887, 0.5806, 0.8745], ["O", 0.2646, 0.3464, 0.7788], ["O", 0.2879, 0.9254, 0.8536], ["O", 0.4001, 0.5327, 0.5591], ["Sc", 0.6468, 0.382, 0.6058], ["O", 0.6833, 0.808, 0.4873], ["Si", 0.7115, 0.5941, 0.783]]}, "structure_after_r2scan": {"lattice_angstrom": [[10.88, 0.0, 0.0], [0.0, 10.88, 0.0], [0.0, 0.0, 31.522]], "sites_fractional": [["Si", 0.9773, 0.9463, 0.4341], ["Si", 0.2543, 0.2499, 0.4271], ["Si", 0.9924, 0.5345, 0.4309], ["Si", 0.2165, 0.72, 0.4269], ["Si", 0.5231, 0.0163, 0.4307], ["Si", 0.7247, 0.2277, 0.4336], ["Si", 0.5359, 0.5338, 0.4326], ["Si", 0.7345, 0.7636, 0.4374], ["Si", 0.1096, 0.3778, 0.3937], ["Si", 0.3757, 0.1187, 0.3881], ["Si", 0.1179, 0.8658, 0.3849], ["Si", 0.3791, 0.6246, 0.391], ["Si", 0.6265, 0.376, 0.3903], ["Si", 0.8778, 0.1164, 0.3957], ["Si", 0.6244, 0.8772, 0.3871], ["Si", 0.8592, 0.6384, 0.3869], ["Si", 0.9969, 0.243, 0.3481], ["Si", 0.2459, 0.9966, 0.345], ["Si", 0.993, 0.7449, 0.3425], ["Si", 0.2501, 0.4966, 0.3478], ["Si", 0.5004, 0.2531, 0.3457], ["Si", 0.7539, 0.0012, 0.3462], ["Si", 0.4978, 0.751, 0.3454], ["Si", 0.7496, 0.4989, 0.3451], ["Si", 0.125, 0.125, 0.302], ["Si", 0.375, 0.375, 0.302], ["Si", 0.125, 0.625, 0.302], ["Si", 0.375, 0.875, 0.302], ["Si", 0.625, 0.125, 0.302], ["Si", 0.875, 0.375, 0.302], ["Si", 0.625, 0.625, 0.302], ["Si", 0.875, 0.875, 0.302], ["Si", 0.0, 0.0, 0.2589], ["Si", 0.25, 0.25, 0.2589], ["Si", 0.0, 0.5, 0.2589], ["Si", 0.25, 0.75, 0.2589], ["Si", 0.5, 0.0, 0.2589], ["Si", 0.75, 0.25, 0.2589], ["Si", 0.5, 0.5, 0.2589], ["Si", 0.75, 0.75, 0.2589], ["Si", 0.125, 0.375, 0.2157], ["Si", 0.375, 0.125, 0.2157], ["Si", 0.125, 0.875, 0.2157], ["Si", 0.375, 0.625, 0.2157], ["Si", 0.625, 0.375, 0.2157], ["Si", 0.875, 0.125, 0.2157], ["Si", 0.625, 0.875, 0.2157], ["Si", 0.875, 0.625, 0.2157], ["Si", 0.0, 0.25, 0.1726], ["Si", 0.25, 0.0, 0.1726], ["Si", 0.0, 0.75, 0.1726], ["Si", 0.25, 0.5, 0.1726], ["Si", 0.5, 0.25, 0.1726], ["Si", 0.75, 0.0, 0.1726], ["Si", 0.5, 0.75, 0.1726], ["Si", 0.75, 0.5, 0.1726], ["Si", 0.125, 0.125, 0.1294], ["Si", 0.375, 0.375, 0.1294], ["Si", 0.125, 0.625, 0.1294], ["Si", 0.375, 0.875, 0.1294], ["Si", 0.625, 0.125, 0.1294], ["Si", 0.875, 0.375, 0.1294], ["Si", 0.625, 0.625, 0.1294], ["Si", 0.875, 0.875, 0.1294], ["Si", 0.0004, 0.0005, 0.0858], ["Si", 0.2519, 0.2521, 0.0851], ["Si", 0.9997, 0.4994, 0.0843], ["Si", 0.2507, 0.7531, 0.0866], ["Si", 0.4984, 0.9985, 0.0851], ["Si", 0.755, 0.2484, 0.0858], ["Si", 0.5014, 0.4962, 0.0871], ["Si", 0.7504, 0.7512, 0.0854], ["Si", 0.13, 0.3764, 0.0396], ["Si", 0.3774, 0.1283, 0.0414], ["Si", 0.1301, 0.8811, 0.043], ["Si", 0.3804, 0.627, 0.0456], ["Si", 0.6287, 0.3744, 0.044], ["Si", 0.8826, 0.1276, 0.0403], ["Si", 0.6227, 0.8723, 0.0407], ["Si", 0.8779, 0.6316, 0.0413], ["Si", 0.0313, 0.229, 0.9956], ["Si", 0.2365, 0.021, 0.9986], ["Si", 0.0266, 0.7406, 1.0], ["Si", 0.237, 0.5338, 0.002], ["Si", 0.5303, 0.2289, 0.0007], ["Si", 0.733, 0.019, 0.0017], ["Si", 0.5192, 0.7195, 0.999], ["Si", 0.7317, 0.5197, 0.0026], ["Si", 0.7569, 0.6757, 0.869], ["O", 0.6317, 0.6222, 0.8875], ["O", 0.2601, 0.5161, 0.8682], ["O", 0.1694, 0.6892, 0.7061], ["O", 0.1759, 0.1964, 0.6787], ["Si", 0.1215, 0.515, 0.6263], ["O", 0.0634, 0.0237, 0.8796], ["O", 0.9999, 0.5538, 0.6567], ["Sc", 0.0637, 0.0887, 0.6491], ["O", 0.9913, 0.7978, 0.9545], ["Sc", 0.3236, 0.3193, 0.8481], ["O", 0.4695, 0.2835, 0.7895], ["Si", 0.5095, 0.2767, 0.9032], ["O", 0.3926, 0.8377, 0.7304], ["O", 0.0449, 0.7494, 0.5247], ["O", 0.8678, 0.9943, 0.7796], ["O", 0.1405, 0.7385, 0.8757], ["O", 0.3055, 0.1381, 0.7479], ["O", 0.7829, 0.8676, 0.5926], ["O", 0.7646, 0.2863, 0.4784], ["Sc", 0.8275, 0.4135, 0.5137], ["Si", 0.2071, 0.4616, 0.913], ["Sc", 0.0613, 0.5718, 0.8485], ["Si", 0.7637, 0.1827, 0.8665], ["O", 0.1717, 0.9762, 0.7017], ["O", 0.6436, 0.6312, 0.4433], ["O", 0.1306, 0.1204, 0.9827], ["O", 0.6091, 0.9676, 0.5469], ["O", 0.212, 0.2746, 0.5543], ["O", 0.5284, 0.4737, 0.6512], ["O", 0.4695, 0.4117, 0.8849], ["O", 0.7806, 0.9637, 0.9559], ["O", 0.8461, 0.729, 0.6567], ["O", 0.4206, 0.1879, 0.8767], ["O", 0.6069, 0.2562, 0.6536], ["Si", 0.6815, 0.9772, 0.5903], ["O", 0.2988, 0.9633, 0.9566], ["O", 0.7453, 0.187, 0.8137], ["Si", 0.1658, 0.0273, 0.8412], ["O", 0.2232, 0.8827, 0.5454], ["Si", 0.1401, 0.8503, 0.5034], ["O", 0.2373, 0.507, 0.657], ["O", 0.7561, 0.1082, 0.5929], ["O", 0.3908, 0.0538, 0.6758], ["O", 0.569, 0.6574, 0.7637], ["O", 0.9966, 0.3539, 0.5251], ["Sc", 0.0672, 0.2217, 0.8895], ["O", 0.4558, 0.74, 0.9519], ["O", 0.288, 0.2397, 0.4769], ["O", 0.3913, 0.908, 0.5981], ["O", 0.1083, 0.9716, 0.7965], ["Si", 0.3585, 0.276, 0.7549], ["O", 0.483, 0.7683, 0.5327], ["O", 0.6521, 0.2483, 0.8903], ["O", 0.732, 0.1573, 0.7347], ["O", 0.0621, 0.9571, 0.4797], ["O", 0.7815, 0.0392, 0.8776], ["Si", 0.8329, 0.1365, 0.7725], ["O", 0.57, 0.7439, 0.6883], ["O", 0.8703, 0.8483, 0.4442], ["O", 0.9526, 0.8194, 0.8335], ["O", 0.7574, 0.5181, 0.639], ["Sc", 0.3596, 0.7206, 0.5728], ["O", 0.2414, 0.7872, 0.4732], ["O", 0.9072, 0.5174, 0.472], ["O", 0.4435, 0.3171, 0.5361], ["O", 0.1443, 0.6273, 0.5911], ["O", 0.802, 0.3377, 0.5809], ["Si", 0.2874, 0.9915, 0.5755], ["Sc", 0.7289, 0.1144, 0.6708], ["Sc", 0.2042, 0.8404, 0.7449], ["O", 0.4738, 0.4854, 0.4773], ["O", 0.3913, 0.5997, 0.7153], ["Sc", 0.4086, 0.8905, 0.9153], ["O", 0.0599, 0.382, 0.8453], ["O", 0.1321, 0.6355, 0.9921], ["O", 0.6317, 0.1235, 0.9885], ["Sc", 0.9902, 0.6375, 0.7312], ["Si", 0.5656, 0.8696, 0.5092], ["O", 0.6174, 0.1261, 0.4444], ["Si", 0.2665, 0.094, 0.6997], ["Si", 0.974, 0.8957, 0.7919], ["O", 0.876, 0.2137, 0.6521], ["O", 0.6238, 0.4681, 0.5455], ["O", 0.6281, 0.4095, 0.7194], ["O", 0.1858, 0.041, 0.6072], ["O", 0.1158, 0.6164, 0.4414], ["O", 0.909, 0.62, 0.5816], ["O", 0.8934, 0.9762, 0.6597], ["O", 0.4907, 0.2815, 0.9542], ["Si", 0.2874, 0.6328, 0.6797], ["Sc", 0.0696, 0.3528, 0.7854], ["O", 0.2426, 0.7449, 0.7992], ["O", 0.2196, 0.314, 0.9074], ["Si", 0.876, 0.6003, 0.6314], ["Sc", 0.4506, 0.8951, 0.6585], ["Si", 0.8579, 0.215, 0.6011], ["O", 0.4101, 0.3165, 0.7079], ["O", 0.9907, 0.2804, 0.9487], ["Sc", 0.6587, 0.5821, 0.6896], ["O", 0.6971, 0.4723, 0.8], ["O", 0.9958, 0.1819, 0.5839], ["Sc", 0.462, 0.5943, 0.9034], ["Sc", 0.8977, 0.4264, 0.9157], ["O", 0.6218, 0.6141, 0.987], ["O", 0.0117, 0.8234, 0.6066], ["O", 0.7917, 0.6139, 0.7381], ["Si", 0.0286, 0.7108, 0.5729], ["O", 0.0309, 0.5369, 0.7797], ["O", 0.005, 0.808, 0.7515], ["O", 0.9472, 0.2267, 0.7686], ["O", 0.3493, 0.0905, 0.543], ["Si", 0.7211, 0.9373, 0.9097], ["O", 0.7417, 0.7046, 0.8181], ["O", 0.8828, 0.262, 0.8777], ["O", 0.0668, 0.5087, 0.9159], ["O", 0.3867, 0.7406, 0.8723], ["O", 0.345, 0.7227, 0.6439], ["O", 0.7878, 0.8077, 0.8943], ["Si", 0.5333, 0.3559, 0.6832], ["Si", 0.8822, 0.857, 0.6306], ["O", 0.5767, 0.9412, 0.9076], ["Si", 0.4773, 0.7173, 0.7288], ["O", 0.6179, 0.9791, 0.6376], ["Sc", 0.6423, 0.3196, 0.7761], ["Si", 0.0716, 0.3025, 0.5632], ["O", 0.2946, 0.5077, 0.9527], ["Si", 0.4811, 0.4639, 0.5279], ["O", 0.1921, 0.1716, 0.8374], ["O", 0.4827, 0.9482, 0.4749], ["Si", 0.2611, 0.7778, 0.8478], ["Si", 0.3269, 0.2294, 0.5271], ["Sc", 0.9948, 0.8472, 0.8956], ["O", 0.0771, 0.3926, 0.6046], ["O", 0.7865, 0.4594, 0.9598], ["O", 0.8782, 0.5874, 0.8746], ["O", 0.2543, 0.3575, 0.7783], ["O", 0.2768, 0.9324, 0.8547], ["O", 0.393, 0.5471, 0.5571], ["Sc", 0.641, 0.4026, 0.6036], ["O", 0.6851, 0.8162, 0.4856], ["Si", 0.704, 0.6096, 0.7814]]}, "definitions": "The barrier for holes is the channel's valence edge less the insulator's, and that for electrons is the insulator's conduction edge less the channel's. By our own rule, the glass's valence edge passes over one filled level for every 20 anions, which in oxides usually puts it 0.2 to 0.7 eV under the highest, and with nitrogen can put it further. Its conduction edge passes over up to as many empty levels that are spread over fewer than ten atoms.", "run_times": ["r²SCAN and HSE06 on the channel's crystal in our DFT code (8 atoms): 26 s on 16 vCPUs (Intel Xeon).", "melt, quench and vibrations of the glass with PET-MAD, 6 runs (112 atoms): 978 to 3,005 s each on 4 vCPUs (AMD EPYC, Intel Xeon).", "r²SCAN relaxation of the glass in our DFT code, 6 runs (112 atoms): 117 to 459 s each on 16 vCPUs (AMD EPYC).", "levels of the glass in our DFT code, once with HSE06 and twice with dielectric-dependent PBE0, 6 runs (112 atoms): 226 to 379 s each on 16 vCPUs (AMD EPYC, Intel Xeon).", "melt and quench of the insulator on the channel with PET-MAD, 10 runs (230 atoms): 698 to 2,153 s each on 16 vCPUs (AMD EPYC, Intel Xeon).", "r²SCAN relaxation of the stack in our DFT code, 10 runs (230 atoms): 158 to 344 s each on 16 vCPUs (AMD EPYC, Intel Xeon)."]}